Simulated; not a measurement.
{"formula": "CuI", "space_group": "F-43m", "property": "the optical frequencies, with the atoms that move in each", "method": {"name": "lattice dynamics at Γ, starting from the crystal as relaxed in rev-vdW-DF2", "program": "VASP 6.6.1", "run_in": "rev-vdW-DF2", "as_run": ["VASP calculated the vibrations at Γ from displacements in rev-vdW-DF2, for the relaxed crystal."], "in_general": "The harmonic frequencies at the zone centre of the primitive cell are calculated in the ground state's own method and magnetic order, for a metal or an insulator. They leave out the longitudinal shift, anharmonicity and the rest of the zone, so they can't show that a crystal is stable. Against 15 or more crystals' measurements, r²SCAN's and HSE06's highest frequency was typically 2 or 3% off, more if soft. Our DFT code gives the force constants, or VASP the forces on displaced atoms, from which our own scripts take them. The scripts impose the crystal's symmetry and the acoustic sum rule, and find the modes."}, "notes": ["VASP calculated the vibrations at Γ from displacements in rev-vdW-DF2, for the relaxed crystal."], "values": {"lowest_optical_vibration_at_Γ_in_cm⁻¹": 130, "highest_vibration_at_Γ_without_the_longitudinal_shift_in_cm⁻¹": 130}, "structure": {"cell": {"a": 6.034}, "sites": [["Cu", "4a", 0, 0, 0], ["I", "4c", 0.25, 0.25, 0.25]], "relaxed_in": "rev-vdW-DF2", "starting_structure": "a measured one from the Crystallography Open Database"}, "notes_on_the_results": {"notes": ["Optical vibrations at Γ in cm⁻¹: 130 (×3). Its kinetic energy is 67% Cu and 33% I. In a polar crystal these are the transverse frequencies.", "Each element's frequency in cm⁻¹, if one of its atoms moved in every primitive cell, all in step, with the other atoms held, as a root mean square over sites and directions: Cu 106 and I 75. The root mean square of all the frequencies at Γ, with the three acoustic ones as zero, is 92 cm⁻¹."]}, "run_times": {"this_calculation": ["VASP, rev-vdW-DF2 forces in one displaced cell for Γ phonons, 2 runs (2 atoms, 432 k-points): 41 to 43 s each on 16 vCPUs."]}}